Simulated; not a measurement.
{"formula": "Y2Ni2Ag", "space_group": "P4/mbm", "property": "orbital make-up of the electronic states", "method": {"name": "r²SCAN, with Löwdin's projections of the states", "program": "our DFT code", "known_error": "In our tests on 61 crystals, our DFT code and VASP agreed within 0.05 eV on a centre and 1 point on a share nine times in ten, but another choice of orbitals often changes a share by 10 to 60% of itself, and typically moves a centre by 0.1 eV, or by 0.3 for an early metal's d and 0.7 for a metal's p."}, "notes": ["Our DFT code projects the states on free atoms' orbitals, made orthogonal by Löwdin's method, and our own script averages over energy, so counts and shares are approximate.", "A shell's centre is the mean energy of the middle 80% of its filled states, over all its element's atoms, and its marks are the means around their 10% and 90% points. Its count includes its share of the bonds, so a formally empty shell has one too.", "Energies are from the Fermi level, and states are counted down to −12 eV, or −17 for Y 4d. A shell may have gaps between its marks, so its centre is a mean and needn't be a level. Weight in a distant band can pull a mark far out, and the centre too.", "Densities of states are of both spins, and are converged to about 5%, except beside narrow peaks and in dips. Those at the Fermi level are averaged over about 0.1 eV, so beside a steep edge they take in its tail.", "The rest of the states lies in shells that aren't named, such as most elements' outer s, or in no orbital, as between the atoms. Most metals' empty p shells aren't projected on, so their neighbours' counts and shares take in part of that weight.", "The d shell of Y is wide enough to take in part of the neighbours' states, so its weight in the filled states and at the Fermi level can be too high."], "structure": {"cell": {"a": 7.256, "c": 3.651}, "sites": [["Y", "4g", 0.1786, 0.6786, 0], ["Ni", "4h", 0.3838, 0.8838, 0.5], ["Ag", "2b", 0, 0, 0.5]], "relaxed_in": "r²SCAN", "starting_structure": "a calculated one from the Open Quantum Materials Database"}, "values": {"filled_shells": {"Y 4d": {"electrons_per_atom": 2.2, "centre_eV": -2.24, "lower_mark_eV": -4.5, "upper_mark_eV": -0.4}, "Ni 3d": {"electrons_per_atom": 8.9, "centre_eV": -1.81, "lower_mark_eV": -2.7, "upper_mark_eV": -1.0}, "Ag 4d": {"electrons_per_atom": 9.8, "centre_eV": -5.06, "lower_mark_eV": -5.3, "upper_mark_eV": -4.3}}, "states_at_the_fermi_level_per_eV_per_atom": 0.69, "mean_states_per_eV_per_atom_in_ranges_from_the_fermi_level": {"−1.5 to 0 eV": 1.1, "−0.3 to 0 eV": 0.57, "0 to 0.3 eV": 0.74, "0 to 1.5 eV": 0.74}, "shares_at_the_fermi_level_percent": {"Y 4d": 49, "Ni 3d": 25, "Ag 4d": 2, "the rest": 24}, "states_at_the_fermi_level_per_eV_per_atom_of_its_element": {"Y 4d": 0.86, "Ni 3d": 0.44, "Ag 4d": 0.059}}, "ground_state": {"method": "r²SCAN", "program": "our DFT code", "energy_above_hull_meV_per_atom": 22, "magnetic_order": "none"}, "notes_on_the_results": {"notes": ["Within 1.5 eV of the Fermi level the density of states, per eV and atom and averaged over about 0.1 eV, is highest (2.55) at −1.35 eV. It stays above half of that from −2.78 to −1.07 eV, which reaches beyond those 1.5 eV. Within 1.5 eV of the Fermi level it is lowest (0.45) at −0.35 eV.", "The remaining notes are on the crystal's structure and ground state.", "The crystal lies 22 meV per atom above another structure of this formula, one from Alexandria in space group Cmmm."]}, "run_times": {"this_property": ["Our DFT code, r²SCAN single point with density of states (10 atoms, 250 k-points, 1,458-point k-mesh for the density of states): 9 s on 16 vCPUs (AMD EPYC)."]}}